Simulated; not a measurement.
{"formula": "Ba2Fe3B5", "space_group": "C2", "property": "electric field gradients and quadrupole couplings", "method": {"name": "r²SCAN", "program": "dft", "known_error": "In our tests on 74 crystals, none a known magnet or with a U, 83 quadrupole couplings lay typically 10% from the measured ones, but small ones can be far off, and in four salts with nearly degenerate d orbitals Fe's Mössbauer splittings were mostly 1.6 to 3 times too large."}, "notes": ["The gradients are for atoms at rest. Vzz is the tensor's principal value of largest size. A coupling is the size of eQVzz/h, for the isotope's tabulated quadrupole moment Q (Stone, IAEA, INDC(NDS)-0833, 2021). A site's number counts its element's sites in the structure's order.", "The remaining notes are on the crystal's structure and ground state.", "r²SCAN can give a metal moments that are too large, or that the real one lacks, and can choose the wrong order."], "caution": "Some of these results are doubtful; see the notes after them.", "structure": {"cell": {"a": 11.148, "b": 3.96, "c": 7.723, "beta": 123.67}, "sites": [["Ba", "4c", 0.1722, 0, 0.7821], ["Fe", "2a", 0, 0.2287, 0], ["Fe", "4c", 0.1375, 0.4974, 0.4129], ["B", "2b", 0, 0.4951, 0.5], ["B", "4c", 0.0426, 0.7326, 0.1267], ["B", "4c", 0.1431, 0.0069, 0.3256]], "relaxed_in": "r²SCAN", "starting_structure": "a guess, made by putting other elements into a structure that a learned potential had relaxed, and scaling its cell"}, "values": {"sites": {"Ba": {"Vzz_1e21_V_per_m2": -23.5, "asymmetry": 0.14, "isotope": "137Ba", "quadrupole_coupling_size_MHz": 134, "highest_NQR_line_MHz": 67.2}, "Fe1": {"Vzz_1e21_V_per_m2": -7.06, "asymmetry": 0.97}, "Fe2": {"Vzz_1e21_V_per_m2": 3.53, "asymmetry": 0.38}, "B1": {"Vzz_1e21_V_per_m2": -1.94, "asymmetry": 0.09, "Vzz_axis": "towards a neighbouring Fe", "isotope": "11B", "quadrupole_coupling_size_MHz": 1.9, "highest_NQR_line_MHz": 0.951}, "B2": {"Vzz_1e21_V_per_m2": 1.69, "asymmetry": 0.58, "Vzz_axis": "along a", "isotope": "11B", "quadrupole_coupling_size_MHz": 1.66, "highest_NQR_line_MHz": 0.876}, "B3": {"Vzz_1e21_V_per_m2": 1.34, "asymmetry": 0.78, "Vzz_axis": "at 86° to its shortest bond (to B)", "isotope": "11B", "quadrupole_coupling_size_MHz": 1.31, "highest_NQR_line_MHz": 0.719}}}, "ground_state": {"method": "r²SCAN", "program": "dft", "energy_above_hull_meV_per_atom": 325, "magnetic_order": "antiferromagnetic"}, "notes_on_the_results": {"notes": ["By Löwdin's projections, B1's p orbital along the axis of Vzz holds 0.94 electrons, and the two across it 0.71 each on average; B2's p orbital along the axis of Vzz holds 0.76 electrons, and the two across it 0.97 each on average; B3's p orbital along the axis of Vzz holds 0.74 electrons, and the two across it 0.94 each on average. These counts move charge from anions to cations, so they compare only between sites with like neighbours, and to about 0.03 electron. In our tests such counts followed large changes of a gradient, but not always those of about 10%.", "At Ba, Fe1 and Fe2, a coarser mesh of k-points may change the gradient by up to a quarter, or by 0.04 × 10²¹ V/m² where it is small.", "The gradients are those of the magnetic state, whose order, uneven filling of the orbitals or slight distortion can give a site a gradient or an asymmetry that the structure's symmetry forbids. Where it makes a site's atoms differ, the largest is given. Vzz runs from +1.26 to +1.34 at B3 and from +2.75 to +3.53 at Fe2. An NQR line leaves out the hyperfine field of that order, which would split it.", "Where the asymmetry is near 1, Vzz's sign and axis say little.", "The remaining notes are on the crystal's structure and ground state.", "In its magnetic order, a distortion strains the crystal by up to 0.3% and shifts atoms by up to 0.03 Å, which is averaged out in the structure that is given."]}, "run_times": {"this_property": ["r²SCAN single point with electric field gradients, 2 runs (20 atoms, spin-polarised): 4.9 min (378 k-points) and 9.7 min (728 k-points) on 16 vCPUs (AMD EPYC).", "r²SCAN single point (20 atoms, 378 k-points, spin-polarised): 5.0 min on 16 vCPUs (AMD EPYC).", "Together these used 5.2 vCPU-hours."]}}